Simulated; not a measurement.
{"capacitor": "A film of polar (Pca2₁) Hf₀.₅Zr₀.₅O₂ (001), 8 cation planes thick, at the polar bulk's lattice, between Ti-ended TiN(111) electrodes, with Nb in place of the metal of the electrode's first plane at the top face", "model": "It's a periodic stack at 0 K, which starts as one domain with abrupt, coherent interfaces, though the search may move their outermost anions. One slab of the electrode joins the film's top to the next image's bottom, which shorts the capacitor. The cell's area is 79.2 Å², each plane has 6 of the film's cations, and the electrodes are strained onto it. The alloy is one ordered arrangement, with the same composition in every layer, so its gap can differ from a random alloy's. Unless a change is named, the film starts stoichiometric, with each face ending in half of a plane of O, one for each outermost cation. Polarisation is counted from the cubic fluorite's, with every O kept between its two planes of cations.", "method": "Plane-wave PAW DFT in VASP 6.6.1 at 520 eV, with 2 irreducible k-points, Gaussian smearing of 0.15 eV and no spin. For each face the learned potential PET-MAD proposed structures, from a basin-hopping search of the registry and the outermost atoms' places, at one orientation of the electrode. Where it found several low ones, they were ranked by three DFT steps each, in a film of 6 cation planes whose middle was held as in the bulk. The whole stack's atoms and its third cell vector were then relaxed in r²SCAN+rVV10, with PET-MAD proposing the steps. Every other method is a single point on that structure. A barrier is the distance from the Fermi level to the film's band edge, extrapolated to its outermost cations along the straight line of the electrostatic potential at its middle's atoms, whose slope is the field. In a polar (001) fluorite that line is fitted with a tail from each face, which falls to 31% a plane, so its field is the one that the middle would have without the faces' distortions. r²SCAN+rVV10's edges are those of a crystal that repeats the film's middle, on a Γ-centred mesh and without spin–orbit coupling. Each other method's edges are those, moved by its difference from r²SCAN+rVV10 in the bulk. r²SCAN+rVV10, PBEsol, LDA and RPBE, whose gaps are too small, are each self-consistent in the whole stack, as is TASK, whose gap is wider. The values with HSE06's edges keep r²SCAN+rVV10's potential and Fermi level in the stack. The polarisation is the Berry phase of the crystal that repeats the middle, and the displacement field adds the electrons' response to the film's field, by PBEsol's optical permittivity. A layer's offset is null where it lacks a fifth or more of the bulk's anions. A contact is a pair within 1.2 times the sum of its covalent radii, and isn't a bond where anions lie between two metals.", "known_errors": "These ideal interfaces miss our marks against measured ones, which are rough, oxidised and full of defects. Our 52 barriers with HSE06's edges are a mean of 0.6 eV (28%) off, counting three that we couldn't calculate as wholly wrong, and their changes between electrodes 0.47 eV (94%), with 71% of signs right. In GaN the Fermi level always came out too near the valence band, by up to 1.2 eV. In our own tests, HSE06 in the whole stack differed from its edges alone by a mean of 0.15 eV, and by up to 0.7 (25%). An electrode twice as thick moved two stacks' barriers by up to 0.07 eV (3%), and Quantum ESPRESSO matched VASP's PBEsol barriers to a mean of 0.01 eV (under 1%). The barriers' changes on switching also miss our mark. Eight are a mean of 0.7 eV (130%) from measured ones, which is worse than guessing no change. SrRuO₃'s screening length on BaTiO₃ is 2.1 and 3.4 times two measured ones. An electrode twice as thick moved two stacks' changes by 0.05 eV (14 and 10%). The four built-in voltages that we checked against measurements were a mean of 1.3 V (about 190%) off, and two had the wrong sign. These energies have no measured values to be checked against. Faces of nearly the same energy can have very different barriers, and the search can miss a lower one. Between HfO₂, Hf₀.₅Zr₀.₅O₂ and ZrO₂ on one electrode, beyond the usual shift between those films, 30% of the barriers differed by over 0.25 eV (14% of their mean), and the worst by 2.5 eV, which can reverse the change on switching. So such a difference may come from the face that was found, and not from the film or electrode.", "numerical_checks": {"polarised_upwards": "The relaxation took 8 DFT points, and left a largest force of 0.016 eV/Å. With the faces' tails fitted, r²SCAN+rVV10's voltage across the film, as the top's barrier less the bottom's, is 0.81 V, where a plain line gives 0.63. A single point with spin ended with moments of up to 0.27 µB, on Ti, and an energy 0.045 eV a cell lower. A finer k-mesh moves PBEsol's barriers by up to 0.005 eV (0.1% of its gap), and the voltage across the film from 0.761 to 0.770 V (by 1%). Spin moves r²SCAN+rVV10's barriers by up to 0.026 eV (0.6% of its gap), and the voltage across the film from 0.807 to 0.837 V (by 4%).", "polarised_downwards": "The relaxation took 11 DFT points, and left a largest force of 0.028 eV/Å. With the faces' tails fitted, r²SCAN+rVV10's voltage across the film, as the top's barrier less the bottom's, is 0.61 V, where a plain line gives 0.43. A single point with spin ended with moments of up to 0.29 µB, on Ti, and an energy 0.062 eV a cell lower. A finer k-mesh moves PBEsol's barriers by up to 0.008 eV (0.2% of its gap), and the voltage across the film from 0.513 to 0.513 V (by 0%). Spin moves r²SCAN+rVV10's barriers by up to 0.013 eV (0.3% of its gap), and the voltage across the film from 0.612 to 0.612 V (by 0%)."}, "the_film's_bulk": {"lattice": "stress-free", "atoms_in_its_cell": 12, "that_cell's_r²SCAN+rVV10_edges_A": [5.245, 5.035, 5.057], "angles_deg": [90.0, 90.0, 90.0], "gaps_eV": {"r²SCAN+rVV10": 4.59, "PBEsol": 4.03, "LDA": 3.97, "RPBE": 4.14, "TASK": 5.33, "HSE06": 5.75}, "the_polar_phase's_r²SCAN+rVV10_polarisation_across_the_film_uC_per_cm2": 54.7, "its_PBEsol_optical_permittivity": 5.22}, "the_electrodes": {"crystal": "rock-salt TiN", "face": "Ti-ended TiN(111)", "r²SCAN+rVV10_bulk_a_b_c_A": [4.222, 4.222, 4.222], "principal_strains_to_fit_the_film_percent": [1.4, 1.2], "atomic_planes": 7, "atoms_in_its_first_plane": {"Ti": 10}}, "on_switching": {"about": "Each polarity has its own lowest interfaces, so these include any change in their bonding or registry, which a real electrode may not follow. The effective screening length is ε₀ times the barrier's change over the displacement field's, and is negative where that bonding outweighs the imperfect screening.", "the_bottom_electrode": {"electron_barrier_with_the_polarisation_pointing_away_less_towards_it_eV": {"r²SCAN+rVV10": 0.62, "PBEsol": 0.51, "LDA": 0.48, "RPBE": 0.55, "TASK": 0.76, "the_methods_agree_in_sign": "yes", "PBEsol_on_a_finer_k-mesh": 0.51, "r²SCAN+rVV10_with_spin": 0.61}, "r²SCAN+rVV10_effective_screening_length_A": 0.05}, "the_top_electrode": {"electron_barrier_with_the_polarisation_pointing_away_less_towards_it_eV": {"r²SCAN+rVV10": -0.82, "PBEsol": -0.76, "LDA": -0.74, "RPBE": -0.79, "TASK": -0.93, "the_methods_agree_in_sign": "yes", "PBEsol_on_a_finer_k-mesh": -0.77, "r²SCAN+rVV10_with_spin": -0.84}, "r²SCAN+rVV10_effective_screening_length_A": -0.065}, "built-in_voltage_as_the_top's_electron_barrier_less_the_bottom's_interpolated_to_no_displacement_field_V": {"r²SCAN+rVV10": 0.69, "PBEsol": 0.62, "LDA": 0.6, "RPBE": 0.65, "TASK": 0.8, "the_methods_agree_in_sign": "yes"}, "mean_of_the_two_electron_barriers_upwards_less_downwards_eV": {"r²SCAN+rVV10": 0.72, "PBEsol": 0.63, "LDA": 0.61, "RPBE": 0.67, "TASK": 0.84, "the_methods_agree_in_sign": "yes"}, "energy_polarised_upwards_less_downwards_J_per_m2": {"r²SCAN+rVV10": -0.42, "PBEsol": -0.33, "LDA": -0.23, "RPBE": -0.51, "the_methods_agree_in_sign": "yes", "PBEsol_on_a_finer_k-mesh": -0.33, "r²SCAN+rVV10_with_spin": -0.41}, "r²SCAN+rVV10_voltage_on_the_top_electrode_that_would_make_both_equally_stable_to_first_order_V": 0.38}, "what_the_change_does": {"about": "These are against the same capacitor with no change. The changed face was searched afresh, so they include any change in its reconstruction or registry, which can outweigh a small change's own effect.", "without_the_change": "It stays polar, with 90% of the bulk's polarisation across its middle, though at a face it became distorted.", "polarised_upwards": {"outcome": "It stays polar, with 113% of the bulk's polarisation across its middle.", "shift_of_the_top's_electron_barrier_eV": {"r²SCAN+rVV10": 1.44, "PBEsol": 1.28, "LDA": 1.25, "RPBE": 1.34, "TASK": 1.66, "the_methods_agree_in_sign": "yes"}}, "polarised_downwards": {"outcome": "It stays polar, with 89% of the bulk's polarisation across its middle, though at a face it became distorted.", "shift_of_the_top's_electron_barrier_eV": {"r²SCAN+rVV10": 0.08, "PBEsol": 0.06, "LDA": 0.04, "RPBE": 0.06, "TASK": 0.09, "the_methods_agree_in_sign": "too close to tell"}}}, "polarised_upwards": {"outcome": "It stays polar, with 113% of the bulk's polarisation across its middle.", "between_the_outermost_cation_planes_A": 17.59, "barriers_at_the_bottom_and_top_eV": {"HSE06's edges on r²SCAN+rVV10's line-up": {"for_electrons": [1.45, 2.25], "for_holes": [4.34, 3.53]}, "r²SCAN+rVV10": {"for_electrons": [1.02, 1.83], "for_holes": [3.6, 2.8]}, "PBEsol": {"for_electrons": [0.84, 1.6], "for_holes": [3.22, 2.46]}, "LDA": {"for_electrons": [0.79, 1.55], "for_holes": [3.22, 2.46]}, "RPBE": {"for_electrons": [0.88, 1.67], "for_holes": [3.29, 2.5]}, "TASK": {"for_electrons": [1.27, 2.16], "for_holes": [4.08, 3.19]}, "PBEsol_on_a_finer_k-mesh": {"for_electrons": [0.83, 1.6], "for_holes": [3.23, 2.46]}, "r²SCAN+rVV10_with_spin": {"for_electrons": [1.0, 1.83], "for_holes": [3.63, 2.79]}}, "upward_field_in_the_film_MV_per_cm": {"r²SCAN+rVV10": 4.6, "PBEsol": 4.3, "LDA": 4.3, "RPBE": 4.5, "TASK": 5.1}, "r²SCAN+rVV10_in_the_middle": {"upward_polarisation_of_its_structure_at_no_field_uC_per_cm2": 61.7, "upward_displacement_field_uC_per_cm2": 63.8, "strain_across_the_film_percent": -0.3}, "r²SCAN+rVV10_cation_planes_from_the_bottom": {"height_A": [0.0, 2.49, 5.02, 7.54, 10.07, 12.58, 15.09, 17.59], "cations'_offset_above_their_layer's_anions_A": [null, 0.31, 0.32, 0.32, 0.33, 0.33, 0.33, null], "that_offset_in_the_bulk_A": [0.29, 0.29, 0.29, 0.29, 0.29, 0.29, 0.29, 0.29], "states_at_the_Fermi_level_per_eV_and_cation": [0.17, 0.0075, 0.00079, 6.7e-05, 3.8e-05, 0.00049, 0.0053, 0.11], "cations'_mean_Bader_charge_e": [2.24, 2.66, 2.67, 2.67, 2.67, 2.67, 2.66, 2.16]}, "r²SCAN+rVV10_interfaces": {"bottom": {"outermost_cations_to_the_electrode's_first_plane_A": 2.8, "that_plane's_buckling_A": 0.15, "outermost_non-metals'_heights_beyond_those_cations_A": {"O": [1.42, 1.47, 1.53, 1.55, 1.7, 1.7]}, "contacts_from_the_film_to_the_electrode": [{"pair": "O–Ti", "per_nm2": 22.7, "shortest_and_mean_A": [2.07, 2.15]}, {"pair": "Zr–Ti", "per_nm2": 12.6, "shortest_and_mean_A": [2.94, 3.44]}, {"pair": "Hf–Ti", "per_nm2": 13.9, "shortest_and_mean_A": [2.96, 3.48]}], "Bader_charge_of_the_electrode's_nearer_half_e_per_nm2": 5.96, "outermost_non-metals'_mean_Bader_charges_e": {"O": -1.4}, "search": "PET-MAD relaxed 192 structures, and DFT tried 4. In J/m² over the chosen one they had 0.05, 0.00, 0.08, 0.08 in r²SCAN+rVV10, roughly, and -0.01, 0.00, 0.02, 0.09 on PET-MAD."}, "top": {"outermost_cations_to_the_electrode's_first_plane_A": 2.6, "that_plane's_buckling_A": 0.28, "outermost_non-metals'_heights_beyond_those_cations_A": {"O": [0.33, 0.33, 0.53, 0.54, 0.9, 0.92]}, "contacts_from_the_film_to_the_electrode": [{"pair": "O–Nb", "per_nm2": 10.1, "shortest_and_mean_A": [2.09, 2.19]}, {"pair": "Zr–Nb", "per_nm2": 15.1, "shortest_and_mean_A": [2.89, 3.36]}, {"pair": "Hf–Nb", "per_nm2": 15.1, "shortest_and_mean_A": [2.91, 3.39]}], "Bader_charge_of_the_electrode's_nearer_half_e_per_nm2": 1.58, "outermost_non-metals'_mean_Bader_charges_e": {"O": -1.32}, "search": "PET-MAD relaxed 192 structures, and DFT tried 4. In J/m² over the chosen one they had 0.51, 0.44, 0.45, 0.00 in r²SCAN+rVV10, roughly, and -0.09, -0.08, -0.03, 0.00 on PET-MAD."}}, "r²SCAN+rVV10_structure": {"formula": "O96Hf24Zr24Nb10N30Ti30", "cell_A": [[5.245, 0.0, 0.0], [0.005, 15.105, 0.0], [1.034, 4.604, 30.208]], "only_these_atoms_are_printed": "those from 0.7 Å inside the outermost cations' planes to 3.7 Å outside", "atoms_x_y_z_A": "Ti 3.40 11.96 -2.89; Ti 0.81 10.45 -2.87; Ti 0.72 13.50 -2.85; Ti 0.77 4.46 -2.81; Ti 3.42 2.86 -2.80; Ti 3.28 14.98 -2.79; Ti 0.68 1.40 -2.78; Ti 3.33 8.96 -2.77; Ti 3.38 5.93 -2.75; Ti 0.76 7.43 -2.73; O 4.32 10.52 -1.70; O 1.70 12.00 -1.70; O 4.23 1.27 -1.55; O 1.44 14.92 -1.53; O 4.12 13.52 -1.47; O 1.44 9.03 -1.42; Hf 5.10 15.00 -0.06; Zr 2.52 7.54 -0.03; Zr 2.56 2.45 -0.02; Hf 5.18 4.95 -0.02; Hf 5.21 9.91 0.05; Zr 2.58 12.56 0.07; O 3.46 5.89 0.64; O 0.81 1.50 0.69; Hf 0.33 2.56 17.53; Hf 0.13 12.54 17.57; Zr 2.92 4.82 17.59; Zr 2.74 9.98 17.60; Hf 0.28 7.63 17.62; Zr 2.91 14.85 17.65; O 2.03 11.88 17.92; O 4.63 10.69 17.92; O 4.33 1.13 18.12; O 1.75 6.34 18.14; O 4.39 6.11 18.49; O 1.73 1.31 18.51; Nb 1.89 12.03 20.04; Nb 4.51 10.54 20.04; Nb 1.75 2.96 20.15; Nb 4.38 4.51 20.16; Nb 4.39 1.44 20.18; Nb 1.77 6.02 20.20; Nb 4.33 7.45 20.27; Nb 1.72 0.01 20.28; Nb 4.42 13.52 20.30; Nb 1.79 9.04 20.32"}}, "polarised_downwards": {"outcome": "It stays polar, with 89% of the bulk's polarisation across its middle, though at a face it became distorted.", "between_the_outermost_cation_planes_A": 17.44, "barriers_at_the_bottom_and_top_eV": {"HSE06's edges on r²SCAN+rVV10's line-up": {"for_electrons": [0.82, 1.43], "for_holes": [4.91, 4.3]}, "r²SCAN+rVV10": {"for_electrons": [0.4, 1.01], "for_holes": [4.18, 3.57]}, "PBEsol": {"for_electrons": [0.33, 0.84], "for_holes": [3.68, 3.17]}, "LDA": {"for_electrons": [0.31, 0.8], "for_holes": [3.64, 3.15]}, "RPBE": {"for_electrons": [0.34, 0.88], "for_holes": [3.79, 3.24]}, "TASK": {"for_electrons": [0.51, 1.24], "for_holes": [4.8, 4.07]}, "PBEsol_on_a_finer_k-mesh": {"for_electrons": [0.32, 0.84], "for_holes": [3.69, 3.17]}, "r²SCAN+rVV10_with_spin": {"for_electrons": [0.39, 1.0], "for_holes": [4.19, 3.58]}}, "upward_field_in_the_film_MV_per_cm": {"r²SCAN+rVV10": 3.5, "PBEsol": 2.9, "LDA": 2.8, "RPBE": 3.1, "TASK": 4.2}, "r²SCAN+rVV10_in_the_middle": {"upward_polarisation_of_its_structure_at_no_field_uC_per_cm2": -48.8, "upward_displacement_field_uC_per_cm2": -47.2, "strain_across_the_film_percent": 0.2}, "r²SCAN+rVV10_cation_planes_from_the_bottom": {"height_A": [0.0, 2.3, 4.81, 7.35, 9.89, 12.42, 14.96, 17.44], "cations'_offset_above_their_layer's_anions_A": [null, -0.17, -0.26, -0.26, -0.26, -0.26, -0.24, null], "that_offset_in_the_bulk_A": [-0.29, -0.29, -0.29, -0.29, -0.29, -0.29, -0.29, -0.29], "states_at_the_Fermi_level_per_eV_and_cation": [0.34, 0.067, 0.016, 0.0012, 0.00026, 0.00086, 0.012, 0.15], "nearest_phase_of_each_pair_of_neighbouring_layers": ["distorted", "polar downwards", "polar downwards", "polar downwards", "polar downwards", "polar downwards", "polar downwards"], "cations'_mean_Bader_charge_e": [1.96, 2.54, 2.63, 2.67, 2.67, 2.67, 2.67, 2.28]}, "r²SCAN+rVV10_interfaces": {"bottom": {"outermost_cations_to_the_electrode's_first_plane_A": 2.63, "that_plane's_buckling_A": 0.24, "outermost_non-metals'_heights_beyond_those_cations_A": {"O": [1.26, 1.28, 1.29, 1.3, 1.45, 1.56]}, "contacts_from_the_film_to_the_electrode": [{"pair": "O–Ti", "per_nm2": 22.7, "shortest_and_mean_A": [2.08, 2.18]}, {"pair": "Hf–Ti", "per_nm2": 11.4, "shortest_and_mean_A": [2.87, 3.19]}, {"pair": "Zr–Ti", "per_nm2": 13.9, "shortest_and_mean_A": [2.89, 3.37]}], "the_film_is_reconstructed_here": "Its atoms under the outermost cations lie up to 0.9 Å from the bulk's sites.", "Bader_charge_of_the_electrode's_nearer_half_e_per_nm2": 5.51, "outermost_non-metals'_mean_Bader_charges_e": {"O": -1.41}, "search": "PET-MAD relaxed 192 structures, and DFT tried 4. In J/m² over the chosen one they had 0.00, 0.08, 0.08, 0.11 in r²SCAN+rVV10, roughly, and 0.00, 0.01, 0.04, 0.08 on PET-MAD."}, "top": {"outermost_cations_to_the_electrode's_first_plane_A": 2.83, "that_plane's_buckling_A": 0.17, "outermost_non-metals'_heights_beyond_those_cations_A": {"O": [1.4, 1.41, 1.44, 1.46, 1.59, 1.6]}, "contacts_from_the_film_to_the_electrode": [{"pair": "O–Nb", "per_nm2": 22.7, "shortest_and_mean_A": [2.09, 2.2]}, {"pair": "Zr–Nb", "per_nm2": 12.6, "shortest_and_mean_A": [2.97, 3.44]}, {"pair": "Hf–Nb", "per_nm2": 12.6, "shortest_and_mean_A": [2.97, 3.45]}], "Bader_charge_of_the_electrode's_nearer_half_e_per_nm2": 5.25, "outermost_non-metals'_mean_Bader_charges_e": {"O": -1.33}, "search": "PET-MAD relaxed 192 structures, and DFT tried 4. In J/m² over the chosen one they had 0.07, 0.08, 0.00, 0.07 in r²SCAN+rVV10, roughly, and -0.13, -0.04, 0.00, 0.08 on PET-MAD."}}, "r²SCAN+rVV10_structure": {"formula": "O96Hf24Zr24Ti30N30Nb10", "cell_A": [[5.245, 0.0, 0.0], [0.005, 15.105, 0.0], [2.409, -6.606, 30.151]], "only_these_atoms_are_printed": "those from 0.7 Å inside the outermost cations' planes to 3.7 Å outside", "atoms_x_y_z_A": "N 0.18 3.04 -3.70; N 0.23 6.08 -3.68; N 0.20 9.11 -3.68; N 2.86 7.57 -3.64; Ti 3.73 0.01 -2.75; Ti 1.11 13.61 -2.71; Ti 1.08 1.53 -2.70; Ti 1.10 7.62 -2.65; Ti 3.60 3.03 -2.64; Ti 3.62 12.11 -2.62; Ti 3.74 6.03 -2.60; Ti 3.70 9.09 -2.60; Ti 1.05 10.62 -2.57; Ti 1.03 4.61 -2.51; O 1.97 0.01 -1.56; O 4.56 1.53 -1.45; O 4.44 13.79 -1.30; O 1.91 12.12 -1.29; O 1.88 3.07 -1.28; O 4.51 4.35 -1.26; Zr 2.73 4.97 -0.11; Hf 0.17 12.44 -0.05; Zr 2.70 10.09 -0.04; Hf 0.20 2.75 0.00; Hf 0.09 7.70 0.03; Zr 3.06 15.01 0.17; Zr 2.83 12.54 17.33; Hf 0.18 0.09 17.34; Hf 0.06 5.08 17.47; Zr 2.70 7.51 17.49; Hf 0.11 10.05 17.50; Zr 2.73 2.56 17.54; O 4.30 11.64 18.84; O 1.64 0.90 18.86; O 1.72 10.35 18.88; O 4.36 2.19 18.90; O 4.39 14.58 19.03; O 1.76 13.09 19.04; Nb 0.89 8.68 20.17; Nb 3.47 10.11 20.18; Nb 3.53 3.85 20.19; Nb 0.85 2.42 20.22; Nb 0.85 5.48 20.30; Nb 0.86 11.62 20.30; Nb 3.46 7.02 20.32; Nb 3.48 0.92 20.32; Nb 3.51 13.09 20.33; Nb 0.89 14.56 20.34"}}, "run_times": ["r²SCAN+rVV10 relaxation of the film's bulk crystal in VASP (12 atoms): 974 s on 32 vCPUs (AMD EPYC).", "r²SCAN+rVV10, PBEsol, LDA, RPBE, TASK band edges of the film's bulk crystal in VASP (12 atoms): 110 s on 32 vCPUs (AMD EPYC).", "HSE06 band edges of the film's bulk crystal in VASP (12 atoms): 2,856 s on 32 vCPUs (AMD EPYC).", "r²SCAN+rVV10 Berry phases and PBEsol optical permittivity of the film's bulk crystal in VASP (12 atoms): 1,084 s on 32 vCPUs (AMD EPYC).", "r²SCAN+rVV10 relaxation of an electrode's bulk crystal in VASP (8 atoms): 752 s on 16 vCPUs (AMD EPYC).", "search for an interface's structure with the learned potential PET-MAD, 4 runs (142 atoms): 627 to 1,125 s each on 32 vCPUs (AMD EPYC, Intel Xeon).", "first relaxation of a capacitor with the learned potential PET-MAD, 18 runs (178 to 214 atoms): 18 to 47 s each on 8 vCPUs (AMD EPYC, Intel Xeon).", "r²SCAN+rVV10 relaxation of a capacitor in VASP, with steps from PET-MAD, 20 runs (178 to 214 atoms): 3,230 to 9,263 s each on 32 vCPUs (AMD EPYC, Intel Xeon).", "r²SCAN+rVV10 single point of a capacitor in VASP, with Bader charges by critic2, 3 runs (214 atoms): 2,067 to 3,887 s each on 32 vCPUs (AMD EPYC, Intel Xeon).", "PBEsol, LDA, RPBE single points of a capacitor in VASP, 3 runs (214 atoms): 2,541 to 4,076 s each on 32 vCPUs (AMD EPYC, Intel Xeon).", "PBEsol single point of a capacitor in VASP, 3 runs (214 atoms): 3,327 to 15,132 s each on 32 vCPUs (AMD EPYC).", "r²SCAN+rVV10 single point of a capacitor with spin in VASP, 3 runs (214 atoms): 4,404 to 5,998 s each on 32 vCPUs (AMD EPYC, Intel Xeon).", "TASK single point of a capacitor in VASP, 3 runs (214 atoms): 1,863 to 2,907 s each on 32 vCPUs (AMD EPYC, Intel Xeon).", "r²SCAN+rVV10 band edges and Berry phase of a crystal that repeats the film's middle in VASP, 3 runs (12 atoms): 80 to 166 s each on 32 vCPUs (AMD EPYC, Intel Xeon)."]}